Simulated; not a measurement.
{"material": "amorphous Si₁₅Sb₁₃Se₄₃.₂Te₂₈.₈", "family": "chalcogenide glasses", "design": {"Ge": 0, "As": 0, "Sb": 13, "Si": 15, "Ga": 0, "chalcogens": {"Se": 60, "Te": 40}}, "nominal_atomic_percent": {"Si": 15, "Sb": 13, "Se": 43.2, "Te": 28.8}, "method": "One small cell of this glass, which a learned potential quenched from the melt. r²SCAN-D3 in the DFT code relaxed the atoms without spin, in a cell whose volume the potential had set, and HSE06 was run on the result. A gap lies between a cell's highest filled and lowest empty levels at Γ. The gap without tail states leaves about four orbitals per hundred atoms out of each band. The formation energy is from the elements' crystals, with no correction. The quench is many orders of magnitude faster than any real melt's, and the glass has no hydrogen or pores, so a deposited film may be denser or lighter. This composition may crystallise or unmix when it is really melted. In tests r²SCAN-D3 lowered the potential's resting cells by 20 to 75 meV/atom, so the potential's structures are approximate. No glass with Sb and without Ge was compared with measurements. In such selenides this potential has given Sb four Se at 2.72 Å, where measured Ge–Ga–Sb–Se glasses have three at 2.58 Å, so this network may be its artefact.", "check_against_measurements": "None of these values has been checked against measurements.", "atoms_in_the_cell": {"Sb": 10, "Se": 35, "Si": 12, "Te": 23}, "shows_crystalline_order": false, "formation_energy_ev_per_atom": -0.177, "relaxation": {"converged": true, "steps": 28, "energy_change_ev": -1.984, "largest_force_left_ev_per_angstrom": 0.044}, "structure_from_the_learned_potential": {"cubic_cell_side_angstrom": 13.91, "positions_angstrom": {"Sb": [[6.898, 9.489, 12.68], [13.164, 13.877, 6.889], [8.044, 6.49, 6.222], [2.883, 9.376, 2.718], [10.82, 1.342, 2.987], [13.439, 9.075, 6.594], [1.383, 5.702, 11.347], [12.728, 3.716, 5.447], [9.654, 9.977, 1.759], [10.574, 8.344, 12.142]], "Se": [[11.654, 9.149, 4.71], [12.473, 11.998, 11.517], [4.678, 7.782, 1.682], [8.21, 9.058, 6.828], [10.042, 12.313, 5.215], [9.073, 5.802, 8.621], [10.522, 6.065, 5.382], [9.434, 3.27, 1.888], [0.589, 4.977, 0.099], [3.845, 4.643, 7.393], [8.192, 7.381, 11.894], [7.908, 6.967, 3.282], [2.343, 3.372, 10.61], [4.894, 7.82, 5.436], [12.483, 4.243, 7.988], [11.214, 0.879, 13.688], [6.039, 4.345, 0.083], [5.411, 7.83, 9.163], [12.678, 1.374, 10.231], [10.675, 2.078, 5.512], [6.532, 10.414, 3.763], [13.892, 12.192, 4.996], [4.816, 1.384, 9.118], [11.978, 7.905, 8.448], [2.423, 10.34, 0.368], [7.339, 3.149, 6.78], [0.888, 12.606, 8.479], [3.49, 6.897, 12.298], [7.002, 10.942, 10.497], [6.066, 4.714, 10.257], [1.75, 7.126, 9.074], [8.931, 3.385, 12.05], [3.276, 10.272, 10.582], [9.183, 13.578, 10.975], [9.019, 10.916, 13.317]], "Si": [[0.032, 13.372, 10.429], [11.074, 5.983, 7.582], [9.205, 2.036, 13.884], [6.629, 3.364, 12.012], [5.194, 3.404, 6.056], [11.909, 11.355, 4.268], [5.221, 10.083, 9.408], [4.261, 3.579, 9.401], [6.049, 8.169, 3.448], [11.339, 0.067, 11.549], [6.221, 9.631, 5.9], [3.44, 8.001, 10.311]], "Te": [[5.419, 4.34, 3.739], [3.817, 13.515, 2.493], [0.971, 6.842, 5.567], [4.441, 0.993, 5.756], [12.109, 4.516, 13.447], [3.789, 3.068, 0.257], [2.122, 13.501, 11.832], [7.272, 0.438, 0.374], [10.676, 11.775, 7.704], [12.044, 11.512, 1.773], [11.855, 5.933, 11.092], [1.041, 1.955, 5.86], [10.938, 7.626, 0.908], [5.667, 1.071, 11.605], [9.328, 0.148, 8.475], [1.092, 13.697, 2.073], [0.849, 7.428, 2.893], [1.011, 1.294, 13.668], [5.053, 11.394, 7.261], [2.921, 3.773, 2.791], [7.247, 0.708, 5.832], [4.502, 11.857, 0.366], [8.584, 13.464, 2.765]]}}, "structure_relaxed_by_dft": {"cubic_cell_side_angstrom": 13.91, "positions_angstrom": {"Sb": [[7.004, 8.907, 13.163], [13.16, 13.896, 6.684], [8.12, 6.44, 6.558], [2.496, 10.038, 3.489], [10.891, 0.889, 2.521], [0.015, 8.725, 6.959], [1.362, 5.917, 11.046], [12.827, 3.713, 4.889], [9.615, 9.076, 2.573], [10.675, 7.573, 12.895]], "Se": [[11.832, 9.327, 5.545], [12.005, 11.725, 10.654], [4.287, 8.81, 2.027], [8.484, 8.985, 7.15], [10.157, 12.1, 4.833], [9.374, 5.543, 8.713], [10.422, 6.112, 5.331], [9.693, 2.957, 1.413], [1.028, 5.503, 0.213], [3.676, 4.285, 7.191], [8.265, 6.765, 12.479], [7.481, 7.366, 2.783], [2.012, 3.46, 10.33], [5.073, 8.097, 5.717], [12.714, 4.089, 7.433], [10.964, 0.446, 13.169], [5.944, 4.048, 0.072], [5.878, 7.872, 9.418], [12.53, 1.181, 9.94], [10.828, 1.884, 4.939], [6.655, 10.786, 4.249], [0.062, 12.448, 4.679], [4.615, 1.168, 9.178], [12.23, 7.578, 8.57], [1.66, 11.43, 1.454], [7.329, 3.248, 6.739], [0.97, 12.672, 8.244], [3.453, 6.855, 12.258], [7.57, 10.622, 11.233], [5.776, 4.549, 10.162], [2.274, 7.241, 8.899], [8.584, 3.087, 11.738], [3.797, 10.253, 10.926], [8.825, 13.648, 10.247], [9.003, 10.184, 0.295]], "Si": [[13.783, 13.157, 10.156], [11.234, 5.836, 7.449], [9.087, 1.738, 13.501], [6.306, 3.187, 11.916], [5.227, 3.233, 5.897], [12.176, 11.163, 4.216], [5.845, 10.112, 9.884], [4.024, 3.374, 9.257], [5.878, 8.712, 3.628], [10.967, 13.743, 10.96], [6.542, 9.776, 6.311], [3.805, 8.041, 10.352]], "Te": [[5.527, 4.616, 3.783], [3.519, 1.219, 2.115], [1.06, 6.666, 5.26], [4.931, 0.754, 5.446], [12.82, 4.141, 0.286], [3.356, 3.602, 0.06], [1.647, 13.108, 11.937], [7.19, 0.105, 0.114], [10.73, 11.904, 7.358], [12.144, 10.932, 1.772], [11.67, 5.045, 11.888], [1.083, 1.953, 5.305], [10.977, 6.782, 1.652], [4.901, 1.08, 11.746], [9.179, 0.316, 7.805], [0.752, 1.264, 2.011], [0.421, 8.183, 3.059], [0.671, 1.547, 13.096], [5.759, 11.588, 7.845], [3.113, 4.975, 2.534], [7.631, 1.38, 4.754], [3.947, 12.543, 1.118], [8.426, 13.265, 2.501]]}}, "run_times": ["a learned potential's quench at 0.5 K/ps in LAMMPS, 4 melts to a run, 4 runs (399 to 400 atoms): 7,233 to 7,275 s each on 4 vCPUs (AMD EPYC).", "a learned potential's quench of 6 small cells in LAMMPS (79 atoms): 258 s on 4 vCPUs (AMD EPYC).", "r²SCAN-D3 relaxation, 6 runs (79 to 82 atoms): 174 to 587 s each on 16 vCPUs (AMD EPYC).", "r²SCAN-D3 single point, 6 runs (79 to 82 atoms): 8 to 16 s each on 16 vCPUs (AMD EPYC).", "HSE06 single point, 6 runs (79 to 82 atoms): 34 to 53 s each on 16 vCPUs (AMD EPYC, Intel Xeon)."]}